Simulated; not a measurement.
{"fragment": "CH3CH2OH", "formula": "C2H6O", "covered_by": "CH2CHCH2*, 3 in the cell, or 3.0 a nm²", "face": "Rh(111)", "about": "Part of a network of reactions for the thermal atomic layer deposition of Rh on itself. The slab was cut from the crystal at rev-vdW-DF2's lattice (a = 3.811 Å), and is 6.6 Å thick, with its lowest 50% of atoms held. In rev-vdW-DF2's tests of this slab with Cl, CO and an adatom, a finer k-mesh than the energies' moved an energy of adsorption by up to 0.01 eV (0.6%), a wider cell (where the site was the same) by 0.04 eV (2.1%), and more held layers by 0.06 eV (3.0%), where the percentages are of those energies' mean size. The clean slab has no moment in rev-vdW-DF2, but r²SCAN+rVV10 has a magnetic state that is 3 meV an atom lower, which isn't used.", "method": "Plane-wave PAW DFT in our DFT code. rev-vdW-DF2 made the structures and vibrations, from starts that learned potentials proposed, and r²SCAN+rVV10, optB88-vdW and RPBE are single points on those structures. optB88-vdW is close kin to rev-vdW-DF2, so their agreement shows little. RPBE has no dispersion, so it binds large fragments too weakly, to the slab and to each other. A star marks what is adsorbed. Energies are electronic, with no zero-point energy unless they say so. PET-MAD ran with D3 dispersion. The slab is Rh64, with its lowest 32 atoms held, in a cell of 1.01 nm² by 25 Å, with a dipole correction. Its k-mesh is 2×2 shifted for structures and 3×3 shifted for energies, which are extrapolated from a Gaussian smearing of 0.2 eV. Each energy had a search for lower electronic states. rev-vdW-DF2's also tested for a magnet, and the other methods have spin only where it found one. In a bond or a structure the slab's atoms are marked (s) and the layer's (l), and z is from the slab's highest atom under the layer alone. Atoms count as bonded within 1.22 times the sum of their covalent radii plus 0.1 Å, and hollows of different stacking aren't told apart. Wavenumbers are with the slab held still, so by the reduced mass the stretch of a bond to one of its atoms is too low, by up to about half where that atom is much the lighter. The layer is held still too, so the stretch of a heavy atom's bond to one of its light atoms can be several times too low. The layer's copies are spectators, and whatever the equation names is added to them. Every structure has that same count, which stay whole on the slab but are arranged anew, and its energy is taken against the layer alone, as its own search arranged it, which needn't be the lowest way. What is added can squeeze the spectators into the rest of a small cell, which can cost more than on a wide face at this coverage. Only a metal atom that is added, bare or in a complex, may bond to spectators, and not if one of its ligands is their like. Any other bond to one counts as another species, and so as another step. Whether such a layer would form, or last at a process's temperature, isn't tested here.", "the_layer_alone_in_rev-vdW-DF2": {"copies_by_their_bonds": {"C to 1 Rh (×3)": 3}}, "known_errors": ["Against 9 binding energies of H, O and small molecules on Ru, Rh and Ir, derived from measurements, the mean absolute error was 0.33 eV (29% of the mean size) in rev-vdW-DF2, 0.49 (43%) in r²SCAN+rVV10, 0.33 (29%) in optB88-vdW and 0.29 (25%) in RPBE. In rev-vdW-DF2, all of them were too strong. RPBE's error is mostly that of NH₃ and two alkanes, which it binds too weakly or not at all. In rev-vdW-DF2, 7 differences between them of over 0.2 eV (0.61 on average) were 25% off, and 100% had the right sign. So rev-vdW-DF2 missed our pass mark (0.2 eV and 25%, with differences under 50% off and 85% right in sign). Trends between faces are barely tested. No measured case had a halogen, a precursor or a large ligand, or was on Mo or a compound.", "That check is of clean faces. Among spectators only two values were checked, water's binding among O on Ru and CO's barrier to burning among O on Rh (with 0.44 of a layer, against the measured 0.5), and the mean absolute error was 0.18 eV (20% of the mean size) in rev-vdW-DF2, 0.33 (37%) in r²SCAN+rVV10, 0.18 (21%) in optB88-vdW and 0.27 (30%) in RPBE. These are too few for a pass.", "A lower arrangement may exist. A fragment that is no step's reactant has seldom had such a start.", "Of 161 random states and tops on covered faces, a search twice as long from another seed found one lower by over 0.1 eV for 29 (18%), by 1.12 eV at most, and only a higher one for 25. It found one for 1 of the 2 that had none.", "In 14 random cases with no spin in the narrower cells, VASP's r²SCAN+rVV10 gave the saddles' heights over their two ends within 0.008 eV of this program's on average (1.0% of their mean size), and 0.04 eV at worst."], "search": "The learned potential PET-MAD relaxed 72 starts, and then 32 changes to the lowest. Another learned potential relaxed the lowest again. DFT relaxed 5 of the proposed structures.", "reaction": "CH3CH2OH(g) → CH3CH2OH*", "its_energy_eV": {"covered": {"rev-vdW-DF2": -0.6, "r²SCAN+rVV10": -0.72, "optB88-vdW": -0.7, "RPBE": 0.32, "range": "1.04 eV, 178% of their mean size (0.12 eV without RPBE)", "signs": "differ, but only by RPBE's"}, "clean": {"rev-vdW-DF2": -0.75, "r²SCAN+rVV10": -0.95, "optB88-vdW": -0.81, "RPBE": 0.05}}, "rise_from_the_clean_face_eV": {"rev-vdW-DF2": 0.15, "r²SCAN+rVV10": 0.22, "optB88-vdW": 0.11, "RPBE": 0.28, "range": "0.17 eV, 89% of their mean size (0.11 eV without RPBE)", "signs": "agree"}, "in_rev-vdW-DF2": {"bonded": "no bond to the slab", "bonded_on_the_clean_face": "O to 1 Rh", "bonds_to_the_slab_Å": "none, and the nearest contact is 2.54 Å", "own_bonds_Å": {"C1–H2": 1.1, "C1–H3": 1.11, "C1–H4": 1.1, "C1–C5": 1.52, "C5–H6": 1.1, "C5–H7": 1.11, "C5–O8": 1.43, "O8–H9": 0.99}, "bader_charge_e": -0.08, "bader_charges_e": {"C1": 0.01, "H2": -0.01, "H3": -0.01, "H4": 0.0, "C5": 0.51, "H6": 0.0, "H7": -0.02, "O8": -1.07, "H9": 0.5}, "work_function_eV": {"the_layer_alone": 4.13, "with_it": 4.32}, "wavenumbers_cm-1": "27 45 54 81 91 135 276 405 431 776 858 1027 1044 1090 1238 1328 1342 1354 1420 1426 1439 2804 2891 2955 2973 3006 3289", "to_the_nearest_spectators_Å": ["H7–H(l) 2.23", "O8–H(l) 2.70", "O8–H(l) 2.78"], "structure_Å": "C1 0.00 0.00 3.54; H2 0.68 -0.78 3.92; H3 -0.45 -0.37 2.61; H4 -0.80 0.16 4.28; C5 0.76 1.29 3.27; H6 1.27 1.65 4.18; H7 1.53 1.11 2.49; O8 -0.09 2.36 2.86; H9 -0.44 2.13 1.96; H(l) 3.70 0.61 2.51; H(l) 0.78 4.88 2.43; H(l) -2.00 4.29 2.29"}, "notes": ["CH3CH2OH* is bound differently on the clean face (O to 1 Rh), so the two faces' values are of unlike states."], "run_times": ["a search for a fragment's layers with the learned potential PET-MAD (136 atoms): 3,012 s on 16 vCPUs (AMD EPYC).", "anneals by molecular dynamics, and relaxations with a learned potential, and not DFT (88 atoms): 107 s on one shared H100.", "relaxations with a learned potential, and not DFT, 2 runs (88 to 97 atoms): 1 to 2 s each on one shared H100.", "rev-vdW-DF2 relaxation of a slab in our DFT code, 10 runs (88 to 97 atoms): 83 to 676 s each on 16 vCPUs (AMD EPYC, Intel Xeon).", "rev-vdW-DF2 single point on a slab in our DFT code, with a search for lower electronic states, 3 runs (88 to 97 atoms): 38 to 460 s each on 16 vCPUs (AMD EPYC).", "a search for a fragment's poses with the learned potential PET-MAD (73 atoms): 533 s on 16 vCPUs (AMD EPYC).", "a search for a fragment's poses among spectators with the learned potential PET-MAD (97 atoms): 300 s on 16 vCPUs (AMD EPYC).", "r²SCAN+rVV10 single point on a slab in our DFT code, with a search for lower electronic states, 2 runs (88 to 97 atoms): 129 to 163 s each on 16 vCPUs (AMD EPYC).", "optB88-vdW single point on a slab in our DFT code, with a search for lower electronic states, 2 runs (88 to 97 atoms): 55 to 91 s each on 16 vCPUs (AMD EPYC).", "RPBE single point on a slab in our DFT code, with a search for lower electronic states, 2 runs (88 to 97 atoms): 44 to 63 s each on 16 vCPUs (AMD EPYC, Intel Xeon).", "rev-vdW-DF2 force constants of an adsorbate by finite differences in our DFT code, 2 runs (97 atoms): 724 to 924 s each on 16 vCPUs (Intel Xeon)."]}